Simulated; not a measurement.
{"formula": "Ti2Ni2IrPdAl2", "space_group": "P-4m2", "property": "magnetic moments under pressure", "method": {"name": "r²SCAN, from cells of slightly less and more volume with the shape and atoms relaxed, at 0 K", "program": "dft", "known_error": "In our tests of r²SCAN on three strongly magnetic metals, the net moment's fall with pressure was within 12% of the measured one in two of them, but three times too small in YFe₂, and in 29 crystals whose d ln m/d ln V was 1 or more, another meta-GGA found no magnetic order in half, and typically differed by a factor of two in the rest."}, "notes": ["The values leave out spin–orbit coupling."], "caution": "The crystal's structure or ground state is in some doubt; see the notes after the results.", "structure": {"cell": {"a": 4.237, "c": 6.091}, "sites": [["Ti", "2g", 0, 0.5, 0.245], ["Ni", "1a", 0, 0, 0], ["Ni", "1c", 0.5, 0.5, 0.5], ["Ir", "1b", 0.5, 0.5, 0], ["Pd", "1d", 0, 0, 0.5], ["Al", "2g", 0, 0.5, 0.7485]], "relaxed_in": "r²SCAN", "starting_structure": "a calculated one from the Open Quantum Materials Database"}, "values": {"log_moment_slope_with_log_volume": 2.81, "hydrostatic_bulk_modulus_GPa": 189}, "ground_state": {"method": "r²SCAN", "program": "dft", "energy_above_hull_meV_per_atom": 29, "magnetic_order": "antiferromagnetic"}, "notes_on_the_results": {"notes": ["With 2% less and more volume (steps of 0.02 in ln V), and the shape and atoms relaxed, in the same magnetic order, the pressure changes by +3.96 and −3.62 GPa, which is a bulk modulus of 189 GPa. Each 1% of volume changes a by 0.29% and c by 0.41%.", "The integral of the spin density's size, which is 0.18 μB per atom, changes by −5.74% when squeezed and by +5.48% when stretched, so d ln m/d ln V is 2.81.", "The remaining notes are on the crystal's structure and ground state.", "Only some starts reach its moments, and DFT often gives such a metal moments that the real one lacks, so this one's may not be real."]}, "run_times": {"this_property": ["r²SCAN relaxation in a fixed cell, 7 runs (16 atoms, 384 k-points, spin-polarised): from 72 s (3 steps) to 2.1 min (4 steps) on 16 vCPUs (AMD EPYC), summing to 11 min."]}}